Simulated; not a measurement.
{"formula": "Sb", "space_group": "R-3m", "property": "relaxed structure and ground state", "method": {"name": "vdW-DF3-opt2", "program": "VASP 6.6.1", "in_general": "The crystal is relaxed with density functional theory in VASP, a plane-wave PAW code, using vdW-DF3-opt2, a nonlocal van der Waals functional, with spin. DFT starts from a learned potential's guess (PET-MAD or PET-OMat) where that lies near the starting structure, and from the starting structure too where the guess goes far. A few collinear magnetic orders are tried wherever a moment survives, and the relaxation keeps the starting symmetry unless such an order lowers it. All this is at 0 K, for perfectly ordered crystals, without zero-point energy, spin–orbit coupling or a Hubbard U. VASP gives the energies, forces and stresses, and our own optimiser moves the atoms and the cell, with the stress corrected for the finite cutoff."}, "structure": {"cell": {"a": 4.363, "c": 11.325}, "sites": [["Sb", "6c", 0, 0, 0.2336]], "relaxed_in": "vdW-DF3-opt2", "starting_structure": "a measured one from the Crystallography Open Database", "before_relaxation": {"space_group": "R-3m", "cell": {"a": 4.308, "c": 11.274}, "sites": [["Sb", "6c", 0, 0, 0.2335]]}}, "values": {"volume_Å3_per_atom": 31.11, "density_g_per_cm3": 6.5, "formation_energy_eV_per_atom": 0.0, "band_gap_eV": 0.0, "magnetic_order": "none"}, "measured": ["Measured at 299 K: a = 4.308 Å and c = 11.274 Å (Schiferl and Barrett, Journal of Applied Crystallography, 1969; COD 9009655). The relaxed volume is 3.0% larger. In the measured cell, the relaxed fractional coordinates put every atom within 0.01 Å of its measured place."], "notes_on_the_results": {"notes": ["Relaxed Sb: space group R-3m, 2 atoms in the primitive cell, 31.11 Å³ per atom, 6.50 g/cm³", "Neighbours: Sb has 6 Sb (3 at 2.94 and 3 at 3.38 Å) [octahedron, uneven bonds, angles 80 to 96°].", "The strongest bonds, judged by their lengths, form layers, and the shortest contact between those is Sb–Sb at 3.38 Å.", "Formation energy: 0.000 eV per atom, from rhombohedral Sb (space group R-3m).", "Magnetism: no moments survive from a start with parallel spins.", "Band gap (vdW-DF3-opt2): none, as the valence and conduction bands overlap, by at least 0.34 eV. The density of states at the Fermi level, averaged over about 0.1 eV, is 0.06 per eV per atom."]}, "run_times": {"this_calculation": ["VASP, vdW-DF3-opt2 single point (2 atoms, 108 k-points, spin-polarised, light settings): 16 s on 16 vCPUs (AMD EPYC).", "The learned potential PET-OMat, finite-difference Hessian to precondition DFT's relaxation, 2 runs (2 atoms): 9 to 11 s each on 4 vCPUs.", "VASP, vdW-DF3-opt2 relaxation, 2 runs (2 atoms): 56 s (162 k-points, 4 steps) and 91 s (7×7×7 k-mesh, 5 steps) on 16 vCPUs (AMD EPYC).", "VASP, vdW-DF3-opt2 single point with band energies (2 atoms, 7×7×7 k-mesh, bands at 951 k-points): 1.8 min on 16 vCPUs (AMD EPYC).", "Together these used 73 vCPU-minutes."]}}